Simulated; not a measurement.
{"formula": "LaPt2", "space_group": "Fd-3m", "property": "phonon-limited electrical resistivity", "method": {"name": "Harmonic phonons and their coupling to the electrons by linear response in r²SCAN, without spin–orbit coupling, and then the Boltzmann equation, whose result our own script scales to the converged plasma energy", "program": "dft", "known_error": "In our tests it gave 0.35 to 1.6 times the measured resistivities of 37 compounds, and typically 0.85 times."}, "notes": ["The mesh of phonons stands for a supercell 11 Å wide. The electrons' smearing of 0.4 eV, with which the phonons were calculated, can hide a weak charge-density wave. For the sums over the Fermi surface, the phonons and their coupling were interpolated onto a much denser mesh.", "The wire is a square one along an edge of the cubic cell, whose walls scatter every electron diffusely. Wires in other directions may differ: in our two tests on cubic metals, they gave up to 7% more in NiAl, and about twice as much in ReO₃.", "Spin–orbit coupling is left out, which may matter with Pt.", "In our tests on 20 superconductors, λ in r²SCAN was typically 1.5 times the value inferred from experiment."], "values": {"resistivity_300K_microohm_cm": 28, "resistivity_rise_300K_percent_per_K": 0.34, "resistivity_77K_microohm_cm": 6.0, "resistivity_of_8nm_wire_along_best_of_three_axes_300K_microohm_cm": 51, "current_weighted_mean_free_path_300K_nm": 9.7, "drude_lifetime_300K_fs": 18, "electronic_thermal_conductivity_by_wiedemann_franz_300K_W_per_m_K": 26, "plasma_energy_eV": 3.1, "root_mean_square_fermi_speed_1e6_m_per_s": 0.5, "states_of_both_spins_at_fermi_level_per_eV_per_atom": 0.3, "electron_phonon_coupling_lambda": 0.22, "transport_electron_phonon_coupling": 0.22, "phonon_energy_below_which_half_of_the_transport_coupling_lies_meV": 8.5, "phonon_energy_below_which_half_of_the_resistivity_at_77K_lies_meV": 7.7}, "structure": {"origin_choice": 2, "cell": {"a": 7.823}, "sites": [["La", "8a", 0.125, 0.125, 0.125], ["Pt", "16d", 0.5, 0.5, 0.5]], "relaxed_in": "r²SCAN", "starting_structure": "a measured one from the Crystallography Open Database"}, "ground_state": {"method": "r²SCAN", "program": "dft", "energy_above_hull_meV_per_atom": 10, "magnetic_order": "none"}, "notes_on_the_results": {"notes": ["In μΩ cm, the resistivity is 1207 times the transport coupling, λ_tr, over the square of the plasma energy in eV, times 0.99 for how fully 300 K excites the phonons, and times 1.01 for the rest: the current favours the states that scatter least, and the bands change within kT of the Fermi level. The rise with temperature and the value at 77 K are by Ziman's formula, which at 77 K lay 10 to 80% above the full Boltzmann equation in our tests.", "The mean free path isn't scaled to the converged plasma energy, and its convergence with the mesh for the Fermi surface wasn't checked. With an eighth of the points on the mesh for the Fermi surface, the resistivity comes out 11% lower, and the wire's differs by 19%. That is usually mostly the coarser mesh's own error, and no error bar. The full mesh's density of states is within 3% of the converged one. The phonons' own mesh wasn't refined."]}, "run_times": {"this_property": ["r²SCAN single point, 2 runs (6 atoms): 6 s (4×4×4 k-mesh) and 8 s (9×9×9 k-mesh) on 4 vCPUs (AMD EPYC).", "r²SCAN relaxation (6 atoms, 7×7×7 k-mesh, 2 steps): 9 s on 4 vCPUs (AMD EPYC).", "r²SCAN DFPT electron–phonon coupling with its ground state, Boltzmann resistivity and Eliashberg equations (6 atoms, 6×6×6 k-mesh, 2×2×2 q-mesh, 16×16×16 fine k- and q-mesh): 8.9 min on 16 vCPUs (AMD EPYC).", "Together these used 2.4 vCPU-hours."]}}